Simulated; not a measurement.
{"formula": "C4H8N4", "space_group": "P2_1/c", "property": "relaxed structure and formation energy", "method": {"name": "r²SCAN+rVV10", "program": "dft", "known_error": "On molecular and organic crystals with hydrogen in our tests, none with a Hubbard U, it put 14 formation energies 0.1 eV per atom below their measured enthalpies, and made volumes 5% too small, on average. Its competing phases and elements may have used any of our builds. Put on one zero, their energies agreed within 0.13 meV per atom in nine of ten, but about one magnetic run in fifty ended in another state."}, "notes": ["The hull is built from a list of measured and predicted phases of these elements, in the same method. Most of those were relaxed by a learned potential and then loosely by DFT, which in a few left the potential's cell as it was.", "The formation energy leaves out zero-point energy, which matters with so much hydrogen, and in our tests those of compounds rich in N–H bonds lay 0.06 to 0.19 eV per atom below their measured enthalpies.", "The cohesive energy is relative to free atoms, and not to free molecules.", "An organic compound can lie far above the hull and still keep, since its bonds change only over high barriers.", "The groups are judged by their atoms' distances, and leave out bonds to metals.", "A label such as C1 counts that element's sites, in the structure's order.", "The formation energy is relative to graphite, H₂ molecules and N₂ molecules.", "Our list of phases has no other structure of this formula, so none was compared.", "In a crystal of molecules, the gap in r²SCAN+rVV10 was typically 35 to 45% narrower than by G₀W₀ in our tests."], "values": {"formation_energy_eV_per_atom": -0.054, "energy_above_hull_meV_per_atom": 200, "cohesive_energy_eV_per_atom": 4.35, "band_gap_eV": 5.21, "gap_is_direct": false, "least_direct_gap_eV": 5.23, "density_g_per_cm3": 1.4, "volume_Å3_per_atom": 8.31, "magnetic_order": "none", "covalent_groups_of_non_metals_per_formula_unit": {"C4H8N4": 1}, "dimensions_of_bonding": 0, "is_polar": false, "nearest_neighbours_Å": {"H–N": 1.03, "C–H": 1.09, "C–N": 1.31}, "neighbours": {"C1 and C2": "2 N at 1.31 to 1.37 Å and 1 C at 1.48 Å", "C3 and C4": "3 H at 1.09 Å and 1 C at 1.48 Å", "H1, H2, H3, H5, H7 and H8": "1 C at 1.09 Å", "H4 and H6": "1 N at 1.03 Å, facing 1 N at 2.03 to 2.04 Å (N–H···N 153 to 169°)", "N1": "2 C at 1.36 and 1.37 Å and 1 N at 1.40 Å", "N2 and N4": "1 C at 1.31 Å and 1 N at 1.39 Å (C–N–N 108°)", "N3": "2 H at 1.03 Å (109° apart) and 1 N at 1.40 Å"}, "lowest_mixture_of_other_formulas": [{"formula": "NH3", "space_group": "P2_13", "share_of_atoms": 0.5, "formation_energy_eV_per_atom": -0.365, "structure_is_from": "the Materials Project"}, {"formula": "C3H6N6", "space_group": "P2_1/c", "share_of_atoms": 0.312, "formation_energy_eV_per_atom": -0.23}, {"formula": "C", "share_of_atoms": 0.188}], "energy_above_that_mixture_meV_per_atom": 200}, "measured": ["The calculation began from the structure of COD 2218337 (doi:10.1107/S1600536808014815).", "Measured: volume 9.03 Å³/atom (293 K, diffraction)."], "structure": {"cell": {"a": 5.713, "b": 7.527, "c": 12.402, "beta": 94.49}, "sites": [["C", "4e", 0.0365, 0.0884, 0.2237], ["C", "4e", 0.1555, 0.6524, 0.4308], ["C", "4e", 0.2115, 0.7236, 0.5407], ["C", "4e", 0.2331, 0.0718, 0.3077], ["H", "4e", 0.0665, 0.6999, 0.5911], ["H", "4e", 0.1689, 0.0203, 0.3819], ["H", "4e", 0.2401, 0.6327, 0.0395], ["H", "4e", 0.2727, 0.1316, 0.6504], ["H", "4e", 0.3147, 0.2007, 0.3253], ["H", "4e", 0.3891, 0.1867, 0.0991], ["H", "4e", 0.3682, -0.017, 0.2804], ["H", "4e", 0.3704, 0.6592, 0.576], ["N", "4e", 0.0555, 0.1721, 0.127], ["N", "4e", 0.1758, 0.5225, 0.2746], ["N", "4e", 0.2458, 0.2307, 0.5937], ["N", "4e", 0.2973, 0.5622, 0.3727]], "relaxed_in": "r²SCAN+rVV10", "before_relaxation": {"source": "a measured one from the Crystallography Open Database", "space_group": "P2_1/c", "cell": {"a": 5.842, "b": 7.754, "c": 12.846, "beta": 96.91}, "sites": [["C", "4e", 0.0418, 0.0933, 0.2244], ["C", "4e", 0.1582, 0.6557, 0.425], ["C", "4e", 0.2212, 0.7255, 0.532], ["C", "4e", 0.2408, 0.0804, 0.308], ["H", "4e", 0.1225, 0.6762, 0.5787], ["H", "4e", 0.195, 0.0182, 0.3667], ["H", "4e", 0.2032, 0.6514, 0.0308], ["H", "4e", 0.263, 0.139, 0.6488], ["H", "4e", 0.2906, 0.1941, 0.3299], ["H", "4e", 0.362, 0.2, 0.1041], ["H", "4e", 0.3651, 0.0206, 0.2812], ["H", "4e", 0.3787, 0.6969, 0.5559], ["N", "4e", 0.0528, 0.1741, 0.131], ["N", "4e", 0.1643, 0.5291, 0.2739], ["N", "4e", 0.2366, 0.2297, 0.5983], ["N", "4e", 0.2928, 0.569, 0.3698]]}}, "notes_on_the_results": {"notes": ["DFT reaches this structure both by itself and after a learned potential has taken the relaxation's first steps. No distortion of lower symmetry was looked for, except any that an order of spins or orbitals brings, so the crystal may be unstable against one.", "Its volume ends 8% smaller than in the measured structure from which it began. The calculation leaves out thermal and zero-point expansion.", "The strongest bonds, judged by their lengths, form separate C₄H₈N₄ groups, and the shortest contact between those is H–N at 2.03 Å. Between atoms other than H it is N–N at 2.99 Å.", "The relaxed crystal is itself among the listed phases, and the Materials Project or the COD lists a sample in its space group.", "No moments survive from a start with parallel spins.", "The band gap is indirect, from a point near k = (0.4, 0, −0.42) to the zone-boundary point k = (0.5, 0, 0). At their nearest, the two edges' k-points lie 0.25 Å⁻¹ apart. The least direct gap lies at the zone-boundary point k = (0.5, 0, 0). Here k is in the reciprocal axes of the conventional cell."]}, "run_times": {"relaxation_and_ground_state": ["The learned potential PET-MAD, first guess at the structure, which DFT may not use (64 atoms): 48 s on 4 vCPUs (AMD EPYC).", "r²SCAN+rVV10 single point, 2 runs (64 atoms, 16 k-points, spin-polarised): 7 to 9 s each on 16 vCPUs (AMD EPYC).", "r²SCAN+rVV10 relaxation, 3 runs (64 atoms): from 9 s (72 k-points, 2 steps) to 32 s (16 k-points, 14 steps) on 16 vCPUs, summing to 61 s.", "r²SCAN+rVV10 single point with band energies, 3 runs (64 atoms, 16 k-points): from 11 s (bands at 10 k-points) to 31 s (bands at 56 k-points) on 16 vCPUs (Intel Xeon), summing to 64 s.", "Together these used 41 vCPU-minutes."]}}